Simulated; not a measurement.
{"conductor": "Rh (fcc)", "boundary": "Σ11 (441)/(-2-25)[1-10] asymmetric tilt boundary", "disorientation_deg": 50.5, "series": ["The resistance of grain boundaries in Rh (fcc): the misorientation of the (113) twin, on other planes through [1-10]", "The resistance of the Σ11 (441)/(-2-25)[1-10] asymmetric tilt boundary in cubic conductors"], "method": "Landauer transmission at zero bias between two semi-infinite perfect crystals, from plane-wave PAW DFT in our DFT code, in r²SCAN, PBEsol and LAK (the meta-GGA of Lebeda, Aschebrock and Kümmel), all on one structure. The junction's potential comes from a slab of 167 atoms, with about 15 Å or more of each crystal, k-points that span 38 Å or more, a Gaussian smearing of 0.1 eV and no search for lower electronic states. The program then solved that slab again with Fermi–Dirac occupations at 300 K, on k-points that it chose for an error of 1% in the resistance (96 inequivalent ones in r²SCAN, where the table of runs counts the first run's). Each crystal's potential comes from a bulk run of its own. The plane waves fade out smoothly around 450 eV in r²SCAN, 360 eV in PBEsol and 570 eV in LAK. The conductance per area, G, is averaged over the electrons' energies at 300 K, with the atoms at rest, and is summed over 219 inequivalent k-points in r²SCAN, which the program refined. With G₁ and G₂ the perfect crystals' ballistic conductances, the specific resistance is 1/G − (1/G₁ + 1/G₂)/2, a formula that takes the arriving electrons' directions to be randomised. 1 fΩ m² is 10⁻¹⁵ Ω m².", "structure_found_by": "The clean boundary is flat, ordered and at 0 K. 10,151 trials on interatomic potentials, ranked by the learned potential PET-MAD, proposed its forms. r²SCAN relaxed the best in a periodic bicrystal, whose boundaries are about 14 Å apart, and this is the lowest that ended soundly, or the simplest that ties with it. It was then set between two perfect crystals at r²SCAN's lattice, which were held at the offset of that bicrystal's grains, and r²SCAN relaxed the 26 Å between them again, in a slab with about 7 Å or more of each.", "tests": "On 15 ordered grain boundaries in 11 conductors, 25 Å of each crystal in the slab changed the resistance by at most 0.5%. Relaxing a region about 10 Å thicker around each of those boundaries changed its resistance by at most 2%. As a second code, SIESTA with TBtrans repeated 200 of our smaller ordered boundaries in PBEsol, on the same structures and by the same formula. Of those, 95 had a guest, and 183 were drawn at random. It gave no result on 2 more. Our DFT code's whole resistance differed from SIESTA's by a median 1.3%, and by at most 20%.", "lab_check": "This method missed its lab check. As a share of what measured polycrystals show for each boundary crossed, which is itself uncertain by up to twofold, the median resistance of clean coincidence boundaries was about 90% in Al, 20% in Cu and 20% in Ni. Against less certain measurements it was about 50% in Au and 80% in Mo. Aluminium's coherent twin resisted 9 times as much as in its one measurement, in each of two programs. Earlier studies by this method missed too, as real boundaries in bulk metals resisted more than the calculated ones.", "doubts": ["Some of these results are doubtful; see the notes after them."], "results": {"r²SCAN": {"specific_resistance_fOhm_m2": 0.346, "conductance_per_fOhm_m2": 1.288, "perfect_crystal's_ballistic_conductance_per_fOhm_m2": {"lower grain": 2.3, "upper grain": 2.34}, "percent_of_channels_reflected": {"lower grain": 44.0, "upper grain": 45.0}, "percent_that_must_reflect_for_want_of_a_channel_at_the_same_wavevector_of_this_cell": {"lower grain": 3.0, "upper grain": 5.0}, "program's_estimate_of_the_k_sum's_error_in_the_conductance_percent": 0.8}, "PBEsol": {"specific_resistance_fOhm_m2": 0.36, "conductance_per_fOhm_m2": 1.261, "perfect_crystal's_ballistic_conductance_per_fOhm_m2": {"lower grain": 2.29, "upper grain": 2.33}, "percent_of_channels_reflected": {"lower grain": 44.9, "upper grain": 46.0}, "percent_that_must_reflect_for_want_of_a_channel_at_the_same_wavevector_of_this_cell": {"lower grain": 3.0, "upper grain": 5.0}, "program's_estimate_of_the_k_sum's_error_in_the_conductance_percent": 0.9}, "LAK": {"specific_resistance_fOhm_m2": 0.329, "conductance_per_fOhm_m2": 1.323, "perfect_crystal's_ballistic_conductance_per_fOhm_m2": {"lower grain": 2.32, "upper grain": 2.36}, "percent_of_channels_reflected": {"lower grain": 43.1, "upper grain": 44.0}, "percent_that_must_reflect_for_want_of_a_channel_at_the_same_wavevector_of_this_cell": {"lower grain": 3.0, "upper grain": 5.0}, "program's_estimate_of_the_k_sum's_error_in_the_conductance_percent": 0.7}}, "range_across_methods_as_percent_of_their_mean": 9.1, "resistivity_that_one_such_boundary_across_a_line_every_10_nm_would_add_uOhm_cm": {"r²SCAN": 3.46, "PBEsol": 3.6, "LAK": 3.29}, "copper_calculated_likewise": {"boundary": "Σ11 (441)/(-2-25)[1-10] asymmetric tilt boundary", "specific_resistance_fOhm_m2": {"r²SCAN": 0.163, "PBEsol": 0.16, "LAK": 0.169}, "this_boundary's_over_that": {"r²SCAN": 2.1, "PBEsol": 2.2, "LAK": 1.9}}, "the_boundary": {"about": "In r²SCAN, for the clean boundary in the periodic bicrystal. A bond joins atoms within 3.24 Å. An atom is disturbed if its neighbours lie, as a root mean square, over a tenth of the shortest bond from their places in either grain. The grains are distorted even in their middles, so the bicrystal's two boundaries interact. ", "lattice_constants_A": [3.801, 3.801, 3.801], "energy_J_m2": 1.183, "excess_volume_A3_per_A2": 0.22, "repeat's_area_A2": 41.5, "the_boundary's_plane_is": "no mirror or glide plane", "disturbed_atoms_per_nm2": 33.7, "net_bonds_missing_per_nm2": 16.9, "shortest_distances_A": {"bicrystal": {"Rh–Rh": 2.38}, "bulk": {"Rh–Rh": 2.69}}}, "its_electrons": {"method": "r²SCAN", "percent_reflected_at_0.15_eV_below_the_Fermi_level_at_it_and_0.15_eV_above": [46, 44, 43], "least_and_most_Bader_charge_e": {"between_the_crystals": {"Rh": [-0.03, 0.03]}, "in_the_lower_crystal": {"Rh": 0.0}}}, "structure": {"repeat_in_the_plane_A": [[2.6874, 0.0, 0.0], [0.0, 15.4382, 0.0]], "lower_crystal": {"fills_the_heights_below_A": -0.03, "vectors_A": [[-2.6874, 0.0, 0.0], [0.0, -15.4382, 0.0], [1.3437, 5.8478, 0.3308]], "atoms_A": [["Rh", 1.344, 7.719, 6.089]]}, "atoms_between_A": [["Rh", 1.344, 10.521, 0.127], ["Rh", 0.0, 0.935, 0.46], ["Rh", 1.344, 6.779, 0.789], ["Rh", 0.0, 12.63, 1.127], ["Rh", 1.344, 3.04, 1.461], ["Rh", 0.0, 8.884, 1.784], ["Rh", 1.344, 14.738, 2.111], ["Rh", 0.0, 5.138, 2.45], ["Rh", 1.344, 10.99, 2.769], ["Rh", 0.0, 1.4, 3.109], ["Rh", 1.344, 7.237, 3.431], ["Rh", 0.0, 13.1, 3.768], ["Rh", 1.344, 3.502, 4.11], ["Rh", 0.0, 9.347, 4.419], ["Rh", 1.344, 15.204, 4.768], ["Rh", 0.0, 5.601, 5.114], ["Rh", 1.344, 11.463, 5.412], ["Rh", 0.0, 1.858, 5.762], ["Rh", 1.344, 7.704, 6.072], ["Rh", 0.0, 13.575, 6.415], ["Rh", 1.344, 3.954, 6.762], ["Rh", 0.0, 9.817, 7.039], ["Rh", 1.344, 0.227, 7.435], ["Rh", 0.0, 6.055, 7.75], ["Rh", 1.344, 11.93, 8.033], ["Rh", 0.0, 2.317, 8.414], ["Rh", 1.344, 8.168, 8.694], ["Rh", 0.0, 14.016, 9.078], ["Rh", 1.344, 4.413, 9.428], ["Rh", 0.0, 10.299, 9.655], ["Rh", 1.344, 0.671, 10.102], ["Rh", 0.0, 6.531, 10.395], ["Rh", 1.344, 12.369, 10.69], ["Rh", 0.0, 2.764, 11.057], ["Rh", 1.344, 8.683, 11.224], ["Rh", 0.0, 14.44, 11.745], ["Rh", 1.344, 4.957, 12.074], ["Rh", 0.0, 10.726, 12.327], ["Rh", 1.344, 1.016, 12.812], ["Rh", 1.344, 12.825, 13.355], ["Rh", 1.344, 7.923, 13.468], ["Rh", 0.0, 3.124, 13.569], ["Rh", 0.0, 5.862, 14.243], ["Rh", 1.344, 10.42, 14.582], ["Rh", 0.0, 14.903, 14.624], ["Rh", 0.0, 8.381, 15.643], ["Rh", 1.344, 3.962, 15.529], ["Rh", 1.344, 12.818, 15.889], ["Rh", 0.0, 1.753, 16.059], ["Rh", 1.344, 6.291, 16.626], ["Rh", 0.0, 10.735, 16.891], ["Rh", 1.344, 15.158, 17.088], ["Rh", 0.0, 4.201, 17.716], ["Rh", 1.344, 8.633, 17.93], ["Rh", 0.0, 13.065, 18.176], ["Rh", 1.344, 2.04, 18.468], ["Rh", 0.0, 6.538, 18.937], ["Rh", 1.344, 10.974, 19.219], ["Rh", 0.0, 15.395, 19.457], ["Rh", 1.344, 4.422, 19.956], ["Rh", 0.0, 8.872, 20.229], ["Rh", 1.344, 13.304, 20.504], ["Rh", 0.0, 2.29, 20.813], ["Rh", 1.344, 6.762, 21.23], ["Rh", 0.0, 11.206, 21.528], ["Rh", 1.344, 0.193, 21.804], ["Rh", 0.0, 4.645, 22.227], ["Rh", 1.344, 9.1, 22.531], ["Rh", 0.0, 13.542, 22.832], ["Rh", 1.344, 2.529, 23.154], ["Rh", 0.0, 6.988, 23.529], ["Rh", 1.344, 11.439, 23.842], ["Rh", 0.0, 0.434, 24.15], ["Rh", 1.344, 4.875, 24.518], ["Rh", 0.0, 9.331, 24.834], ["Rh", 1.344, 13.777, 25.155], ["Rh", 0.0, 2.771, 25.483]], "upper_crystal": {"fills_the_heights_above_A": 25.661, "vectors_A": [[2.6874, 0.0, 0.0], [0.0, 15.4382, 0.0], [-1.3437, 4.4443, 0.3308]], "atoms_A": [["Rh", 2.687, 15.403, 19.542]]}}, "notes_on_the_results": {"doubts": ["Few or none of the search's random starts led straight to this form, so a lower one may well exist.", "The bicrystal in which it was searched was distorted even in its grains' middles, so thicker grains may have another form."]}, "run_times": ["r²SCAN relaxation between two leads, in our DFT code (119 atoms): 24 s on one H200.", "r²SCAN transmission in our DFT code (167 atoms): 376 s on one H200.", "PBEsol transmission in our DFT code (167 atoms): 320 s on one H200.", "LAK transmission in our DFT code (167 atoms): 466 s on one H200."]}